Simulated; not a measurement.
{"formula": "AgBSe2", "space_group": "P2_1", "property": "electric field gradients and quadrupole couplings", "method": {"name": "r²SCAN+rVV10", "program": "dft", "known_error": "In our tests on 74 crystals, 83 quadrupole couplings of various elements lay typically 10% from the measured ones, and within 25% four times in five, though small ones can be far off."}, "notes": ["The gradients are for atoms at rest. Vzz is the tensor's principal value of largest size. A coupling is the size of eQVzz/h, for the isotope's tabulated quadrupole moment Q (Stone, IAEA, INDC(NDS)-0833, 2021). A site's number counts its element's sites in the structure's order.", "The remaining notes are on the crystal's structure and ground state.", "r²SCAN+rVV10 puts Cu's and Ag's filled d levels too high, so such a compound's gap is typically 0.6 to 1.1 eV too narrow, and can close."], "caution": "The crystal's structure or ground state is in some doubt; see the notes after the results.", "structure": {"cell": {"a": 5.525, "b": 4.238, "c": 7.32, "beta": 94.06}, "sites": [["Ag", "2a", 0.0742, 0, 0.1395], ["B", "2a", 0.0904, 0.8526, 0.6363], ["Se", "2a", 0.2084, 0.6208, 0.4152], ["Se", "2a", 0.3079, 0.8602, 0.8522]], "relaxed_in": "r²SCAN+rVV10", "starting_structure": "a calculated one from the Alexandria database"}, "values": {"sites": {"Ag": {"Vzz_1e21_V_per_m2": 11.6, "asymmetry": 0.17}, "B": {"Vzz_1e21_V_per_m2": 1.77, "asymmetry": 0.5, "Vzz_axis": "at 87° to its shortest bond (to Se)", "isotope": "11B", "quadrupole_coupling_size_MHz": 1.73, "highest_NQR_line_MHz": 0.903}, "Se1": {"Vzz_1e21_V_per_m2": -23.0, "asymmetry": 0.77}, "Se2": {"Vzz_1e21_V_per_m2": -27.0, "asymmetry": 0.4}}}, "ground_state": {"method": "r²SCAN+rVV10", "program": "dft", "energy_above_hull_meV_per_atom": 104, "magnetic_order": "none"}, "notes_on_the_results": {"notes": ["By Löwdin's projections, B's p orbital along the axis of Vzz holds 0.69 electrons, and the two across it 0.83 each on average. These counts move charge from anions to cations, so they compare only between sites with like neighbours, and to about 0.03 electron. In our tests an imbalance of under 0.2 electron followed the gradient poorly.", "The remaining notes are on the crystal's structure and ground state.", "Another structure of this formula, one built by analogy with a form of CuBSe₂, in space group I-42d, lies 58 meV per atom below the crystal."]}, "run_times": {"this_property": ["r²SCAN+rVV10 single point with electric field gradients (8 atoms, 240 k-points): 15 s on 4 vCPUs (AMD EPYC).", "r²SCAN+rVV10 single point (8 atoms, 240 k-points): 21 s on 4 vCPUs (AMD EPYC).", "Together these used 2.4 vCPU-minutes."]}}